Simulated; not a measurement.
{"formula": "Fe2Ni5Rh5", "space_group": "C2/m", "property": "magnetic ground state among collinear orders", "method": {"name": "r²SCAN", "program": "dft", "known_error": "On metals of V to Ni other than oxides and halides in our tests, it told rightly whether a magnet has a net moment or is an antiferromagnet in 82 of 96, made strong magnets' net moments 14% too large on average, and gave moments to 13 of 22 that have no magnetic order. Its competing phases and elements may have used any of our builds. Put on one zero, their energies agreed within 0.13 meV per atom in nine of ten, but about one magnetic run in fifty ended in another state."}, "notes": ["The moments are spins alone, and a site's is that within a sphere whose radius is about 0.4 of its atom's shortest bond.", "A label such as Ni1 counts that element's sites, in the structure's order.", "Moments that are too large can reverse the polarisation's sign, as they do in iron.", "r²SCAN puts the magnetic metals Cr, Fe and Co too low in energy beside many of their compounds, so one that has been made can seem unstable, most of all where that element is among its competing phases.", "In our tests r²SCAN made most magnetic metals' net moments too large, a few by over half. A weak moment can be several times too large, and even a large one may not be real."], "caution": "Some of these results are doubtful; see the notes after them.", "structure": {"cell": {"a": 11.191, "b": 3.689, "c": 8.107, "beta": 117.08}, "sites": [["Fe", "4i", 0.3405, 0, 0.0037], ["Ni", "2a", 0, 0, 0], ["Ni", "4i", 0.0809, 0, 0.7514], ["Ni", "4i", 0.1645, 0, 0.5003], ["Rh", "2d", 0, 0.5, 0.5], ["Rh", "4i", 0.2504, 0, 0.2409], ["Rh", "4i", 0.4167, 0, 0.749]], "relaxed_in": "r²SCAN", "starting_structure": "a calculated one from the Alexandria database"}, "values": {"magnetic_order": "ferromagnetic", "kind_of_order_is_decided_in_this_method": true, "net_moment_μB_per_formula_unit": 14.57, "magnetisation_T": 1.14, "site_moments_μB": {"Fe": 3.25, "Ni1": 0.9, "Ni2": 0.92, "Ni3": 0.93, "Rh1": 0.87, "Rh2": 0.83, "Rh3": 0.8}, "spin_polarisation_at_fermi_level_percent": -29, "list_of_orders": [{"order": "parallel spins", "energy_meV_per_magnetic_atom": 0}, {"order": "spins opposed in none of the Fe–Fe pairs at 2.72 Å, none at 3.60 Å and half at 7.17 Å", "energy_meV_per_magnetic_atom": 24}, {"order": "spins opposed in none of the Fe–Fe pairs at 2.72 Å, all at 3.60 Å and none at 7.17 Å", "energy_meV_per_magnetic_atom": 45}, {"order": "spins opposed in none of the Fe–Fe pairs at 2.72 Å, none at 3.60 Å and all at 7.17 Å", "energy_meV_per_magnetic_atom": 46}, {"order": "spins opposed in all of the Fe–Fe pairs at 2.72 Å, none at 3.60 Å and none at 7.17 Å", "energy_meV_per_magnetic_atom": 51}]}, "ground_state": {"method": "r²SCAN", "program": "dft", "energy_above_hull_meV_per_atom": 53}, "notes_on_the_results": {"notes": ["By their coarse meshes of k-points, the list's energies can be several meV off.", "The polarisation is averaged over about 0.1 eV, and is negative since it favours the minority spin.", "This is the lowest state found from 15 collinear starts. The list's distances and energies, per Fe or Ni atom, are from rougher runs with fewer k-points, on the structure relaxed from parallel spins. With the two compared states relaxed and with the full k-points, the best other state of short period (spins opposed in none of the pairs at 2.72 Å, all at 3.60 Å and none at 7.17 Å) lies 44 meV per Fe or Ni atom higher. An order that turns over less often, as with two layers up and two down, or unevenly, as with one spin in four, lies closer to parallel spins, at +24 meV per Fe or Ni atom in the rougher runs, but isn't counted as the best other state. The list leaves out further states, from +63 up.", "The ground state leaves out spin–orbit coupling, which is strong on Rh, and can change or remove the moments, and with them the order and any gap."]}}